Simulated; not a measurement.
{"formula": "SrRhAl3", "space_group": "P4/nmm", "property": "orbital make-up of the electronic states", "method": {"name": "r²SCAN, with Löwdin's projections of the states", "program": "our DFT code", "known_error": "In our tests on 61 crystals, our DFT code and VASP agreed within 0.05 eV on a centre and 1 point on a share nine times in ten, but another choice of orbitals often changes a share by 10 to 60% of itself, and typically moves a centre by 0.1 eV, or by 0.3 for an early metal's d and 0.7 for a metal's p."}, "notes": ["Our DFT code projects the states on free atoms' orbitals, made orthogonal by Löwdin's method, and our own script averages over energy, so counts and shares are approximate.", "A shell's centre is the mean energy of the middle 80% of its filled states, over all its element's atoms, and its marks are the means around their 10% and 90% points. Its count includes its share of the bonds, so a formally empty shell has one too.", "Energies are from the Fermi level, and states are counted down to −12 eV, or −17 for Al 3p. A shell may have gaps between its marks, so its centre is a mean and needn't be a level. Weight in a distant band can pull a mark far out, and the centre too.", "Densities of states are of both spins, and are converged to about 5%, except beside narrow peaks and in dips. Those at the Fermi level are averaged over about 0.1 eV, so beside a steep edge they take in its tail.", "The rest of the states lies in shells that aren't named, such as most elements' outer s, or in no orbital, as between the atoms. Most metals' empty p shells aren't projected on, so their neighbours' counts and shares take in part of that weight.", "The empty d shell of Sr is projected on for the shares, and not for the counts.", "The d shell of Sr is wide enough to take in part of the neighbours' states, so its weight at the Fermi level can be too high."], "values": {"filled_shells": {"Rh 4d": {"electrons_per_atom": 8.5, "centre_eV": -3.16, "lower_mark_eV": -5.4, "upper_mark_eV": -1.4}, "Al 3p": {"electrons_per_atom": 2.4, "centre_eV": -3.15, "lower_mark_eV": -7.1, "upper_mark_eV": -0.6}}, "states_at_the_fermi_level_per_eV_per_atom": 0.43, "mean_states_per_eV_per_atom_in_ranges_from_the_fermi_level": {"−1.5 to 0 eV": 0.44, "−0.3 to 0 eV": 0.34, "0 to 0.3 eV": 0.34, "0 to 1.5 eV": 0.43}, "shares_at_the_fermi_level_percent": {"Rh 4d": 45, "Al 3p": 34, "Sr 4d": 14, "the rest": 8}, "states_at_the_fermi_level_per_eV_per_atom_of_its_element": {"Sr 4d": 0.3, "Rh 4d": 0.97, "Al 3p": 0.25}}, "structure": {"origin_choice": 2, "cell": {"a": 4.378, "c": 10.812}, "sites": [["Sr", "2c", 0.25, 0.25, 0.1316], ["Rh", "2c", 0.25, 0.25, 0.5028], ["Al", "2c", 0.25, 0.25, 0.7779], ["Al", "4f", 0.75, 0.25, 0.3702]], "relaxed_in": "r²SCAN", "starting_structure": "a calculated one from the Alexandria database"}, "ground_state": {"method": "r²SCAN", "program": "our DFT code", "energy_above_hull_meV_per_atom": 70, "magnetic_order": "none"}, "notes_on_the_results": {"notes": ["Within 1.5 eV of the Fermi level the density of states, per eV and atom and averaged over about 0.1 eV, is highest (0.65) at +0.85 eV. Within 1.5 eV of the Fermi level it is lowest (0.30) at +0.25 eV."]}, "run_times": {"this_property": ["Our DFT code, r²SCAN single point with density of states, 2 runs (10 atoms, 256 k-points, 1,350-point k-mesh for the density of states): 14 to 16 s each on 16 vCPUs (AMD EPYC).", "Of these, the runs added for the analysis of the shells (methods run: r²SCAN) used 3.7 vCPU-minutes.", "Of these, the runs added for the analysis of the Fermi level (methods run: r²SCAN) used 4.3 vCPU-minutes.", "A calculation may also rest on runs that weren't added for it."]}}